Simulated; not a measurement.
{"material": "amorphous Hf₃₉Al₂₆Ba₂₁Y₁₄ oxide", "family": "amorphous high-κ oxides", "design": {"base": "Hf", "second": "Al", "second_percent": 26, "third": "Y", "third_percent": 14, "fourth": "Ba", "fourth_percent": 21, "nitrogen": 0}, "nominal_atomic_percent": {"Al": 10.04, "Ba": 8.11, "Hf": 15.06, "O": 61.39, "Y": 5.41}, "method": "One cell of this glass, which learned potentials quenched from the melt and DFT then relaxed. One cell's values scatter about the glass's. Springs kept the hot anions from pairing. So fast a quench leaves more disorder than a real glass has, and the composition may really crystallise or unmix. VASP then calculated the cells in r²SCAN+rVV10 at one k-point, without spin. A cell counts as relaxed if no force is over 0.15 eV/Å. A learned potential proposes how the ions follow a strain or a field, and directions in which it slides are pinned. That can leave one cell's modulus a fifth too high. The moduli are Voigt's averages, an upper bound. Neighbours are counted within 1.32 times the cation's usual distance to its three nearest anions, and their means are over the cations. The mean bond length averages each kind of bond's median. The formation energy is from the elements' crystals and molecules, whose runs had their own cutoff and k-meshes, with no correction. The electrons' responses are plain r²SCAN's. The spectrum is of independent electrons on a finer mesh, with the empty bands raised by HSE06's shift. Tauc's line is fitted where α is 30,000 to 200,000 per cm, and no gap is given where it ends well below the cells' lowest transitions. The index is at 633 nm, from ε∞ in a finite field, with that spectrum's dispersion.", "check_against_measurements": {"summary": "Against measurements on dense films and bulk glasses of oxides and oxynitrides, this method's mean error, and its root-mean-square error in a change, were: density 1% low and 5% (45 cases); Young's modulus 18% low and 21% (29 cases); index 1% high and 3% (34 cases); dielectric constant κ 3% low and 37% (76 cases); Tauc gap 13% low and 23% (31 cases, and 1 with no value). Over amorphous materials of all sorts, they were 1% high and 2% for 50 bond lengths, and 1% high and 13% for 53 coordination numbers. No formation energy or thermal conductivity was compared.", "properties": {"density": {"bar": "met", "least_change_taken_as_resolved": "12%"}, "Young's modulus": {"bar": "missed, with an error in a change of 21% (23% among films), against a bar of 11% and 64% for predicting no change", "least_change_taken_as_resolved": "26%"}, "refractive index": {"bar": "missed, with an error in a change of 4.1% among films, against a bar of 3.5% and 19% for predicting no change", "least_change_taken_as_resolved": "7%"}, "dielectric constant κ": {"bar": "missed, with an error in a change of 37% (45% among films), against a bar of 15% and 90% for predicting no change", "least_change_taken_as_resolved": "57%"}, "Tauc gap": {"bar": "missed, with an error in a change of 23%, against a bar of 9% and 39% for predicting no change", "least_change_taken_as_resolved": "26%"}, "mean bond length": {"bar": "missed, with an error in a change of 2.7% among films, against a bar of 2% and 22% for predicting no change", "least_change_taken_as_resolved": "4%"}, "mean coordination number": {"bar": "missed, with an error in a change of 13% (15% among films), against a bar of 10% and 69% for predicting no change", "least_change_taken_as_resolved": "17%"}}}, "atoms_in_the_cell": {"Al": 9, "Ba": 8, "Hf": 15, "O": 59, "Y": 5}, "density_g_per_cm3": 6.465, "youngs_modulus_gpa": 97.947, "mean_coordination": 5.919, "mean_bond_length_angstrom": 2.253, "formation_energy_ev_per_atom": -3.537, "static_dielectric_constant": 15.253, "refractive_index": 1.896, "tauc_gap_ev": 5.411, "bulk_modulus_gpa": 85.288, "shear_modulus_gpa": 37.424, "electronic_dielectric_constant": 3.503, "hse06_gap_between_levels_at_gamma_ev": 4.905, "failures": [], "structure_from_the_learned_potential": {"cubic_cell_side_angstrom": 11.196, "positions_angstrom": {"Al": [[9.542, 9.753, 4.274], [6.567, 6.735, 9.753], [5.354, 10.934, 0.303], [2.762, 3.5, 0.3], [8.43, 0.753, 0.212], [4.389, 7.445, 3.78], [4.332, 8.533, 9.253], [5.273, 10.18, 3.71], [1.33, 3.809, 5.727]], "Ba": [[7.451, 1.193, 6.242], [2.528, 1.203, 3.358], [4.271, 5.409, 6.623], [10.071, 2.115, 3.397], [5.058, 2.507, 9.15], [7.581, 4.184, 0.628], [7.308, 8.274, 1.55], [10.089, 6.521, 3.856]], "Hf": [[0.444, 5.733, 0.653], [0.391, 5.646, 7.543], [10.33, 10.814, 9.288], [2.336, 0.299, 9.958], [9.854, 8.674, 6.868], [1.312, 8.288, 9.25], [3.126, 9.02, 1.447], [6.535, 8.382, 5.898], [6.957, 10.026, 8.99], [6.128, 1.563, 2.364], [10.963, 9.768, 1.334], [2.623, 5.08, 3.073], [6.8, 5.034, 4.029], [4.166, 6.284, 0.045], [10.684, 3.206, 9.933]], "O": [[0.55, 5.056, 2.547], [2.997, 0.863, 8.153], [2.927, 9.446, 8.58], [9.604, 10.637, 0.026], [5.05, 0.834, 3.849], [5.834, 10.471, 1.978], [8.581, 0.113, 8.66], [0.92, 10.017, 10.437], [4.854, 6.797, 9.257], [7.677, 5.544, 9.186], [0.367, 0.19, 2.183], [4.392, 7.518, 1.775], [6.383, 3.435, 2.893], [6.178, 6.244, 0.209], [8.061, 1.358, 1.821], [1.86, 4.26, 7.384], [10.963, 8.898, 5.095], [10.427, 8.697, 9.015], [9.174, 2.167, 10.636], [0.692, 2.23, 5.395], [5.506, 8.838, 7.844], [3.469, 10.709, 0.364], [3.571, 9.585, 3.359], [4.055, 4.389, 10.675], [9.943, 4.838, 11.001], [10.243, 4.165, 8.256], [3.008, 3.377, 2.023], [5.888, 10.294, 5.447], [4.781, 5.664, 3.802], [0.195, 5.155, 5.612], [1.312, 8.607, 1.83], [1.258, 7.578, 7.288], [5.855, 0.286, 8.098], [2.801, 1.95, 10.715], [7.85, 5.908, 2.692], [9.239, 0.188, 4.708], [0.67, 6.374, 9.595], [2.459, 5.797, 1.027], [5.311, 9.493, 10.357], [10.935, 10.432, 7.349], [2.407, 10.718, 5.709], [7.963, 9.134, 7.365], [7.632, 8.131, 9.932], [0.403, 1.255, 9.226], [2.552, 6.996, 3.82], [5.96, 8.395, 3.817], [6.306, 3.623, 7.212], [9.569, 9.231, 2.624], [10.446, 7.376, 0.573], [2.99, 7.929, 10.582], [4.221, 7.962, 5.631], [7.008, 11.177, 10.763], [8.305, 4.088, 5.007], [6.764, 6.3, 5.862], [5.303, 1.561, 0.613], [8.502, 8.537, 5.099], [2.71, 3.981, 4.718], [9.731, 6.698, 7.343], [1.061, 3.848, 11.014]], "Y": [[9.47, 6.826, 9.804], [2.021, 8.605, 5.214], [8.056, 4.843, 7.084], [1.143, 0.79, 6.883], [4.244, 10.513, 6.962]]}}, "structure_relaxed_by_dft": {"cubic_cell_side_angstrom": 11.157, "positions_angstrom": {"Al": [[9.535, 9.743, 4.273], [6.536, 6.72, 9.683], [5.315, 10.918, 0.274], [2.8, 3.472, 0.309], [8.387, 0.707, 0.274], [4.373, 7.443, 3.745], [4.29, 8.505, 9.221], [5.248, 10.149, 3.711], [1.329, 3.801, 5.694]], "Ba": [[7.402, 1.177, 6.21], [2.449, 1.173, 3.353], [4.265, 5.381, 6.55], [9.949, 2.243, 3.411], [4.985, 2.537, 9.032], [7.457, 4.127, 0.549], [7.302, 8.298, 1.513], [10.069, 6.526, 3.814]], "Hf": [[0.456, 5.669, 0.672], [0.412, 5.612, 7.542], [10.264, 10.771, 9.281], [2.296, 0.317, 9.886], [9.813, 8.636, 6.852], [1.284, 8.261, 9.234], [3.143, 9.01, 1.424], [6.507, 8.35, 5.879], [6.924, 9.987, 8.96], [6.044, 1.563, 2.354], [10.935, 9.771, 1.325], [2.661, 5.035, 3.071], [6.802, 5.035, 3.989], [4.171, 6.272, 0.054], [10.651, 3.167, 9.943]], "O": [[0.569, 4.983, 2.566], [2.958, 0.881, 8.074], [2.895, 9.444, 8.574], [9.511, 10.52, 0.031], [4.992, 0.833, 3.863], [5.743, 10.455, 1.965], [8.534, 0.123, 8.608], [0.89, 9.987, 10.426], [4.811, 6.769, 9.214], [7.627, 5.5, 9.136], [0.299, 0.304, 2.088], [4.385, 7.482, 1.78], [6.375, 3.421, 2.892], [6.183, 6.264, 0.192], [7.985, 1.288, 1.878], [1.856, 4.204, 7.363], [10.939, 8.863, 5.085], [10.372, 8.651, 9.0], [9.165, 2.095, 10.661], [0.672, 2.239, 5.324], [5.467, 8.807, 7.82], [3.438, 10.711, 0.356], [3.575, 9.495, 3.378], [4.129, 4.358, 10.699], [9.895, 4.788, 11.012], [10.213, 4.142, 8.269], [3.051, 3.321, 2.029], [5.874, 10.269, 5.433], [4.775, 5.648, 3.77], [0.216, 5.161, 5.596], [1.338, 8.664, 1.904], [1.279, 7.536, 7.284], [5.796, 0.289, 8.09], [2.827, 1.965, 10.611], [7.84, 5.89, 2.631], [9.283, 0.217, 4.742], [0.679, 6.334, 9.585], [2.47, 5.749, 1.035], [5.272, 9.444, 10.336], [10.924, 10.363, 7.37], [2.367, 10.689, 5.659], [7.919, 9.1, 7.34], [7.61, 8.103, 9.867], [0.394, 1.25, 9.217], [2.543, 6.941, 3.828], [5.96, 8.379, 3.791], [6.311, 3.598, 7.099], [9.552, 9.214, 2.626], [10.464, 7.35, 0.584], [2.966, 7.911, 10.569], [4.242, 7.932, 5.612], [6.989, 11.089, 10.744], [8.349, 4.109, 4.936], [6.765, 6.277, 5.82], [5.32, 1.592, 0.548], [8.486, 8.531, 5.088], [2.739, 3.943, 4.722], [9.71, 6.66, 7.343], [1.091, 3.812, 10.98]], "Y": [[9.439, 6.77, 9.793], [2.01, 8.561, 5.183], [8.071, 4.827, 7.029], [1.095, 0.799, 6.826], [4.206, 10.488, 6.923]]}}, "run_times": ["melt and quench on the learned potential PET-MAD-S 1.6 (with VASP's single points, to correct its pressure), 6 runs (96 to 101 atoms): 6,519 to 8,023 s each on 4 vCPUs (AMD EPYC).", "r²SCAN+rVV10 relaxation in VASP, 6 runs (96 to 101 atoms): 457 to 1,243 s each on 16 vCPUs (AMD EPYC, Intel Xeon).", "r²SCAN response to a field in VASP, 4 runs (96 to 101 atoms): 1,856 to 2,428 s each on 16 vCPUs (AMD EPYC).", "r²SCAN+rVV10 force constants in VASP, 4 runs (96 to 101 atoms): 488 to 931 s each on 16 vCPUs (AMD EPYC, Intel Xeon).", "r²SCAN+rVV10 elastic constants in VASP, 6 runs (96 to 101 atoms): 874 to 1,588 s each on 16 vCPUs (AMD EPYC).", "HSE06 levels in VASP, 4 runs (96 to 101 atoms): 303 to 387 s each on 16 vCPUs (AMD EPYC).", "r²SCAN optical spectrum in VASP, 4 runs (96 to 101 atoms): 730 to 919 s each on 16 vCPUs (AMD EPYC, Intel Xeon)."]}